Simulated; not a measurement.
{"formula": "CaSn2F6", "space_group": "C2/c", "property": "phonon spectrum", "method": {"name": "harmonic phonons by finite displacements in r²SCAN", "program": "The DFT code for the forces and phonopy 4.13 for the interpolation, with our own scripts for the force constants and sums", "known_error": "In our tests of r²SCAN on insulators without moments, the highest optical frequency at Γ, without any longitudinal shift, was typically 1.3% from the measured one (91 crystals) and the entropy at 298 K 1.2% (62), with nine in ten within about 6 and 4%, but one soft polar mode was 30% too low."}, "notes": ["The force constants are from frozen waves at 6 distinct wavevectors, on a superlattice that is at least 10 Å across.", "The LO–TO splitting is from Born charges and ε∞ found by perturbation theory with r²SCAN.", "The optical frequencies at Γ are without the shift of the longitudinal modes.", "The sums over the modes are given whether or not the crystal survives to each temperature, and leave out anharmonicity and thermal expansion.", "An instability between the calculated wavevectors could be missed, as could a weak one to a uniform strain.", "The Debye temperature is that of a Debye spectrum with the same mean frequency, and can lie far from the usual one, which rests on the sound waves.", "The dispersion's lines are in the reciprocal axes of the conventional cell, and run from Γ up to the wave that doubles the primitive cell. A point with * is interpolated, which is least sure for the lowest branches, and can make a real mode imaginary. At ζ = 0 the longitudinal modes have their shift for that direction.", "Wavevectors q are in the reciprocal axes of the conventional cell. After ≡ comes the shortest equivalent one.", "The values leave out spin–orbit coupling.", "The remaining notes are on the crystal's structure and ground state.", "The gap of a halide in r²SCAN is typically 25 to 35% too narrow, by our tests."], "caution": "The crystal's structure or ground state is in some doubt; see the notes after the results.", "structure": {"cell": {"a": 9.589, "b": 11.355, "c": 5.37, "beta": 103.34}, "sites": [["Ca", "4e", 0, 0.1215, 0.25], ["Sn", "8f", 0.1749, 0.3873, 0.1035], ["F", "8f", 0.1268, 0.3023, 0.4141], ["F", "8f", 0.14, 0.0409, 0.6177], ["F", "8f", 0.1357, 0.1971, -0.0191]], "relaxed_in": "r²SCAN", "starting_structure": "a calculated one from the Alexandria database"}, "values": {"has_imaginary_modes": false, "highest_frequency_cm-1": 486, "optical_frequencies_at_gamma_cm-1": [61, 61, 70, 72, 75, 83, 87, 88, 109, 112, 118, 126, 130, 149, 158, 166, 170, 182, 190, 190, 197, 200, 205, 210, 223, 228, 234, 236, 239, 247, 249, 251, 267, 272, 276, 289, 301, 308, 316, 317, 319, 326, 351, 363, 387, 387, 403, 407, 413, 430, 442], "highest_longitudinal_frequency_at_gamma_cm-1": 486, "frequencies_at_zone_boundary_cm-1": {"q = (1, 0, 0) ≡ (0, 1, 0)": [28, 48, 56, 60, 65, 67, 71, 75, 76, 87, 97, 98, 118, 132, 136, 138, 143, 149, 165, 174, 183, 184, 194, 198, 200, 208, 210, 213, 225, 225, 245, 256, 257, 262, 270, 271, 272, 277, 288, 308, 309, 314, 321, 324, 346, 354, 360, 392, 394, 411, 421, 428, 437, 462], "q = (1/2, 1/2, 0)": [28, 40, 45, 60, 62, 67, 70, 81, 82, 91, 94, 99, 114, 117, 138, 138, 152, 162, 164, 181, 182, 185, 188, 191, 203, 208, 211, 219, 224, 230, 238, 245, 251, 258, 264, 265, 283, 283, 295, 297, 310, 313, 320, 324, 342, 365, 372, 390, 392, 402, 420, 421, 442, 469], "q = (1/2, 1/2, 1/2)": [40, 48, 54, 58, 61, 67, 74, 75, 77, 83, 89, 104, 109, 126, 132, 143, 155, 164, 168, 176, 182, 187, 189, 194, 198, 206, 209, 215, 217, 227, 232, 245, 248, 250, 260, 263, 271, 276, 292, 295, 304, 316, 326, 335, 360, 366, 368, 378, 392, 401, 414, 436, 442, 445], "q = (0, 0, 1/2)": [45, 45, 53, 53, 65, 65, 69, 69, 75, 75, 99, 99, 123, 123, 141, 141, 155, 155, 171, 171, 182, 182, 194, 194, 200, 200, 208, 208, 227, 227, 233, 233, 244, 244, 271, 271, 273, 273, 289, 289, 313, 313, 329, 329, 361, 361, 372, 372, 399, 399, 420, 420, 450, 450], "q = (1, 0, 1/2)": [53, 53, 62, 62, 71, 71, 77, 77, 79, 79, 96, 96, 124, 124, 143, 143, 149, 149, 166, 166, 180, 180, 196, 196, 202, 202, 206, 206, 229, 229, 239, 239, 244, 244, 267, 267, 284, 284, 289, 289, 309, 309, 326, 326, 372, 372, 373, 373, 388, 388, 423, 423, 446, 446]}, "dispersion_cm-1": {"(ζ, 0, 0)": {"ζ = 0": [0, 0, 0, 61, 69, 70, 75, 83, 86, 87, 88, 109, 112, 126, 130, 137, 149, 158, 166, 170, 182, 190, 195, 197, 200, 205, 210, 223, 228, 235, 236, 247, 249, 251, 257, 267, 276, 280, 289, 301, 309, 316, 317, 319, 351, 363, 387, 387, 403, 406, 407, 413, 442, 472], "ζ = 1/2*": [25, 28, 46, 62, 64, 69, 70, 74, 87, 91, 93, 98, 109, 121, 140, 141, 150, 162, 164, 167, 182, 189, 191, 193, 204, 205, 210, 214, 226, 233, 240, 245, 254, 256, 260, 267, 283, 283, 297, 298, 308, 313, 318, 324, 352, 355, 374, 392, 396, 409, 413, 423, 441, 465], "ζ = 1": [28, 48, 56, 60, 65, 67, 71, 75, 76, 87, 97, 98, 118, 132, 136, 138, 143, 149, 165, 174, 183, 184, 194, 198, 200, 208, 210, 213, 225, 225, 245, 256, 257, 262, 270, 271, 272, 277, 288, 308, 309, 314, 321, 324, 346, 354, 360, 392, 394, 411, 421, 428, 437, 462]}, "(0, ζ, 0)": {"ζ = 0": [0, 0, 0, 61, 61, 70, 72, 75, 83, 87, 88, 109, 112, 118, 130, 140, 149, 158, 166, 172, 182, 190, 190, 197, 205, 210, 223, 228, 232, 234, 239, 247, 249, 251, 254, 272, 276, 289, 300, 308, 316, 316, 319, 326, 337, 351, 363, 387, 399, 403, 413, 430, 442, 464], "ζ = 1/2*": [17, 38, 56, 58, 64, 65, 70, 72, 77, 86, 96, 102, 116, 127, 132, 137, 153, 155, 160, 175, 181, 186, 194, 198, 204, 206, 216, 219, 225, 230, 243, 249, 255, 258, 261, 270, 275, 289, 293, 308, 309, 317, 323, 324, 336, 357, 362, 389, 393, 411, 415, 427, 441, 463], "ζ = 1": [28, 48, 56, 60, 65, 67, 71, 75, 76, 87, 97, 98, 118, 132, 136, 138, 143, 149, 165, 174, 183, 184, 194, 198, 200, 208, 210, 213, 225, 225, 245, 256, 257, 262, 270, 271, 272, 277, 288, 308, 309, 314, 321, 324, 346, 354, 360, 392, 394, 411, 421, 428, 437, 462]}, "(0, 0, ζ)": {"ζ = 0": [0, 0, 0, 61, 62, 70, 74, 75, 83, 87, 88, 109, 112, 119, 126, 130, 149, 162, 166, 170, 182, 190, 191, 197, 200, 205, 210, 223, 228, 234, 236, 239, 247, 251, 253, 267, 276, 284, 289, 301, 316, 317, 319, 324, 351, 363, 368, 387, 387, 403, 407, 413, 442, 483], "ζ = 1/4*": [25, 27, 38, 56, 68, 72, 73, 73, 76, 82, 89, 107, 116, 116, 130, 135, 147, 165, 172, 179, 182, 184, 191, 195, 200, 202, 204, 217, 224, 229, 236, 236, 250, 251, 255, 267, 279, 283, 288, 293, 310, 319, 323, 329, 355, 364, 370, 379, 390, 403, 411, 425, 433, 473], "ζ = 1/2": [45, 45, 53, 53, 65, 65, 69, 69, 75, 75, 99, 99, 123, 123, 141, 141, 155, 155, 171, 171, 182, 182, 194, 194, 200, 200, 208, 208, 227, 227, 233, 233, 244, 244, 271, 271, 273, 273, 289, 289, 313, 313, 329, 329, 361, 361, 372, 372, 399, 399, 420, 420, 450, 450]}}, "density_of_states": {"bin_width_cm-1": 25, "percent_of_modes": [1, 3, 10, 7, 4, 6, 6, 9, 8, 7, 7, 6, 6, 3, 5, 4, 4, 3, 1, 0]}, "mean_frequency_cm-1": 221, "mean_frequency_by_element_cm-1": {"Ca": 212, "Sn": 124, "F": 255}, "debye_temperature_of_the_mean_frequency_K": 425, "widest_gap_cm-1": 0, "zero_point_energy_meV_per_atom": 41.2, "vibrational_free_energy_meV_per_atom": {"50 K": 41, "100 K": 37, "200 K": 21, "298 K": -4, "600 K": -124, "1000 K": -342}, "vibrational_entropy_J_per_K_mol_atoms": {"50 K": 3.4, "100 K": 9.5, "200 K": 20.9, "298 K": 29.3, "600 K": 45.7, "1000 K": 58.2}, "isochoric_heat_capacity_J_per_K_mol_atoms": {"50 K": 5.7, "100 K": 12.5, "200 K": 19.7, "298 K": 22.3, "600 K": 24.2, "1000 K": 24.7}, "isochoric_specific_heat_at_298_K_J_per_g_K": 0.512, "mean_on_site_force_constant_N_per_m": {"Ca": 122, "Sn": 176, "F": 86}, "rms_displacement_along_one_axis_at_298_K_Å": {"Ca": 0.123, "Sn": 0.128, "F": 0.147}, "rms_displacement_along_one_axis_at_0_K_Å": {"Ca": 0.051, "Sn": 0.043, "F": 0.069}, "rms_displacement_by_axis_at_298_K_Å": {"Ca": {"a": 0.113, "b": 0.129, "c": 0.121}, "Sn": {"a": 0.117, "b": 0.132, "c": 0.132}, "F": {"a": 0.137, "b": 0.155, "c": 0.144}}}, "ground_state": {"method": "r²SCAN", "program": "dft", "energy_above_hull_meV_per_atom": 47, "magnetic_order": "none"}, "notes_on_the_results": {"notes": ["The zone's boundary is listed only where a wave doubles the cell. The softest mode there has 58% of its kinetic energy on Sn, 24% on F and 18% on Ca. Ca moves furthest.", "The spectrum has no gap wider than 6 cm⁻¹.", "The remaining notes are on the crystal's structure and ground state.", "The crystal's relaxation moved far from the starting structure.", "The crystal lies 47 meV per atom above another structure of this formula, a measured one (COD 1526708) in space group P-1."]}, "run_times": {"this_property": ["r²SCAN single point, 29 runs (18 atoms, 40 k-points): 29 to 49 s each on 4 vCPUs (Intel Xeon), summing to 18 min.", "r²SCAN single point, 96 runs (36 atoms, 20 k-points): 9 to 37 s each on 16 vCPUs, summing to 25 min.", "r²SCAN DFPT permittivity and Born charges with their ground state (18 atoms, 36 k-points, further k-points of its own for the field's response): 11 s on 16 vCPUs (AMD EPYC).", "phonopy, phonon spectrum and thermal properties from given force constants (18 atoms): 5 s on 4 vCPUs (AMD EPYC).", "phonopy, phonon density of states from given force constants (18 atoms): 5 s on 4 vCPUs (Intel Xeon).", "phonopy, phonon dispersion from given force constants (18 atoms): 2 s on 4 vCPUs (AMD EPYC).", "Together these used 7.9 vCPU-hours."]}}